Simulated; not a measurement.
{"formula": "NaSrCuF6", "space_group": "P312", "property": "effective masses", "method": {"name": "r²SCAN without spin–orbit coupling or phonons, as the bare bands' conductivity masses, averaged over each edge's carriers at 300 K", "program": "The DFT code and BoltzTraP2 26.3.1"}, "notes": ["A carrier's mass is the harmonic mean over directions.", "The distance to the next band is the least at one k-point, among the states within 0.1 eV of the edge.", "The moments are held in their order, which a real crystal may have lost at 300 K. Another order, even of nearly the same energy, can halve or double a heavy mass.", "Values are capped at 50 mₑ. A heavier mass is only rough, and the interpolation's noise can make it far too light.", "The remaining notes are on the crystal's structure and ground state.", "r²SCAN can choose the wrong magnetic order, or give one to a crystal that really has none."], "caution": "Some of these results are doubtful; see the notes after them.", "values": {"electron_mass_mₑ": "over 50", "electron_masses_by_direction_mₑ": {"in the ab plane": 40, "along c": "over 50"}, "electron_density_of_states_mass_mₑ": 28, "effective_density_of_conduction_states_at_300_K_per_cm3": 3.8e+21, "distance_to_the_next_conduction_band_of_its_spin_eV": 0.0, "hole_mass_mₑ": 44, "hole_masses_by_direction_mₑ": {"in the ab plane": 30, "along c": "over 50"}, "hole_density_of_states_mass_mₑ": 26, "effective_density_of_valence_states_at_300_K_per_cm3": 3.3e+21, "distance_to_the_next_valence_band_of_its_spin_eV": 0.0}, "structure": {"cell": {"a": 5.434, "c": 5.068}, "sites": [["Na", "1a", 0, 0, 0], ["Sr", "1d", "1/3", "2/3", 0.5], ["Cu", "1e", "2/3", "1/3", 0], ["F", "6l", 0.3799, 0.0489, 0.7858]], "relaxed_in": "r²SCAN", "starting_structure": "a calculated one from the Alexandria database"}, "ground_state": {"method": "r²SCAN", "program": "dft", "energy_above_hull_meV_per_atom": 4, "magnetic_order": "antiferromagnetic"}, "notes_on_the_results": {"notes": ["Electrons: 40.0 mₑ in the ab plane and 3700 along c, with a harmonic mean of 60. Their density-of-states mass, with all bands and valleys, is 28.2 mₑ. At the edge's own wavevector, the next band of its spin lies 0.08 eV higher. Among the states within 0.1 eV of the edge, that vertical distance falls to zero.", "Holes: 30.4 mₑ in the ab plane and 450 along c, with a harmonic mean of 44.0. Their density-of-states mass, with all bands and valleys, is 26.1 mₑ. At the edge's own wavevector, the next band of its spin lies 0.10 eV lower. Among the states within 0.1 eV of the edge, that vertical distance falls to zero.", "The gap of these bands, 2.30 eV, is well under HSE06's, 4.34, but HSE06 can overstate the gaps of such compounds, so either may be the nearer.", "The magnetic cell is twice as large as the crystal's primitive cell. That folds the bands, so the next band can be the same one, brought from another wavevector.", "The remaining notes are on the crystal's structure and ground state.", "Without a U, the gap in r²SCAN of a compound with moments on an open d shell can be several times too narrow."], "on_the_method": {"known_error": "We have no test on magnets or on bands as narrow as its electrons' and holes', whose masses depend strongly on the functional, and whose real carriers often hop as small polarons."}}, "run_times": {"this_property": ["r²SCAN single point with band energies, 5 runs (18 atoms, 196 k-points, spin-polarised): from 11 s (bands at 35 k-points) to 3.6 min (bands at 320 k-points) on 16 vCPUs, summing to 5.9 min.", "BoltzTraP2, band interpolation and Boltzmann transport (18 atoms, 12 bands, 59 irreducible k-points): 7 s on 4 vCPUs (Intel Xeon).", "Together these used 95 vCPU-minutes."]}}